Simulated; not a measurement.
{"formula": "Ga2SnGeS6", "space_group": "Fdd2", "property": "relaxed structure and ground state", "method": {"name": "AM05", "program": "VASP 6.6.1", "in_general": "The crystal is relaxed with density functional theory in VASP, a plane-wave PAW code, using AM05, a GGA functional, with spin. DFT starts from a learned potential's guess (PET-MAD or PET-OMat) where that lies near the starting structure, and from the starting structure too where the guess goes far. A few collinear magnetic orders are tried wherever a moment survives, and the relaxation keeps the starting symmetry unless such an order lowers it. All this is at 0 K, for perfectly ordered crystals, without zero-point energy, spin–orbit coupling, a Hubbard U or long-range dispersion forces. VASP gives the energies, forces and stresses, and our own optimiser moves the atoms and the cell, with the stress corrected for the finite cutoff."}, "values": {"volume_Å3_per_atom": 24.38, "density_g_per_cm3": 3.56, "band_gap_eV": 1.14, "least_direct_gap_eV": 1.14, "magnetic_order": "none"}, "structure": {"cell": {"a": 7.221, "b": 45.09, "c": 11.978}, "sites": [["Ga", "16b", 0.0095, 0.1838, 0], ["Ga", "16b", 0.0301, 0.1336, 0.2268], ["Sn", "16b", 0.0419, 0.3261, 0.0854], ["Ge", "8a", 0, 0, 0.3081], ["Ge", "8a", 0, 0, 0.7986], ["S", "16b", -0.0009, 0.0405, 0.2042], ["S", "16b", 0.0101, 0.3705, 0.9165], ["S", "16b", -0.0006, 0.1439, 0.8926], ["S", "16b", 0.0073, 0.2548, 0.1685], ["S", "16b", 0.0144, 0.0393, 0.6851], ["S", "16b", 0.0985, 0.181, 0.1801]], "relaxed_in": "AM05", "starting_structure": "a calculated one from the Materials Project", "before_relaxation": {"space_group": "Fdd2", "cell": {"a": 7.259, "b": 45.747, "c": 12.06}, "sites": [["Ga", "16b", 0.0099, 0.183, 0], ["Ga", "16b", 0.0344, 0.1339, 0.2278], ["Sn", "16b", 0.0325, 0.3236, 0.0823], ["Ge", "8a", 0, 0, 0.3041], ["Ge", "8a", 0, 0, 0.7956], ["S", "16b", 0.0023, 0.0402, 0.2004], ["S", "16b", 0.0024, 0.3684, 0.9187], ["S", "16b", 0.0046, 0.1435, 0.8942], ["S", "16b", 0.0065, 0.2548, 0.1655], ["S", "16b", 0.0135, 0.0392, 0.6837], ["S", "16b", 0.0911, 0.1813, 0.1804]]}}, "notes_on_the_results": {"notes": ["Relaxed Ga₂SnGeS₆: space group Fdd2, 40 atoms in the primitive cell, 24.38 Å³ per atom, 3.56 g/cm³", "Neighbours: Ga1 and Ga2 have 4 S at 2.21 to 2.34 Å [GaS₄ tetrahedron, angles 97 to 121°]. Sn has 6 S at 2.82 to 3.37 Å [1 more S at 3.48 Å]. Ge1 and Ge2 have 4 S at 2.21 to 2.29 Å [GeS₄ tetrahedron, angles 102 to 120°]. S1 and S5 have 1 Ge at 2.21 to 2.24 Å, 1 Ga at 2.28 to 2.34 Å (Ge–S–Ga 100 to 106°) and 1 Sn at 2.82 to 3.08 Å. S2 has 2 Ga at 2.29 and 2.30 Å (103° apart) and 2 Sn at 2.86 and 3.30 Å. S3 has 2 Ga at 2.21 and 2.25 Å (102° apart). S4 has 2 Ge at 2.28 and 2.29 Å (105° apart) and 1 Sn at 3.37 Å. S6 has 2 Ga at 2.25 and 2.27 Å (103° apart) and 1 Sn at 2.85 Å. The shortest Ga–Sn distance is 3.43 Å, Ga–Ga 3.47 Å, Ga–Ge 3.50 Å, Ge–Ge 3.61 Å and Sn–Ge 3.77 Å.", "DFT ends in this structure both from the starting structure and from a learned potential's guess.", "Elemental S couldn't be calculated in AM05, so there is no formation energy.", "Magnetism: no moments survive from a start with parallel spins.", "Band gap (AM05): 1.14 eV, direct, at Γ."]}, "run_times": {"this_calculation": ["The learned potential PET-MAD, first guess at the structure, which DFT may not use (40 atoms): 12 s on 4 vCPUs (Intel Xeon).", "VASP, AM05 single point, 3 runs (40 atoms): from 4.5 min (21 k-points) to 90 min (9 k-points, spin-polarised, light settings) on 32 vCPUs, summing to 2.9 h.", "The learned potential PET-OMat, finite-difference Hessian to precondition DFT's relaxation, 2 runs (40 atoms): 15 to 16 s each on 4 vCPUs (AMD EPYC).", "VASP, AM05 relaxation, 2 runs (40 atoms, 9 k-points): 7.7 min (4 steps) and 9.3 min (5 steps) on 32 vCPUs (Intel Xeon).", "VASP, AM05 single point with band energies (40 atoms, 15 k-points, bands at 51 k-points): 21 min on 32 vCPUs (Intel Xeon).", "Together these used 112 vCPU-hours."]}}